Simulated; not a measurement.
{"formula": "Sc8RhZn2", "space_group": "C2/m", "property": "magnetic ordering temperature, exchange couplings and magnons", "method": {"name": "r²SCAN linear response, with a classical Monte Carlo", "program": "The DFT code and UppASD 6.0.2"}, "notes": ["The spins are turned slightly, with all the electrons free to relax, and the energy is mapped on E = −Σ J e·e over pairs of unit vectors, so a positive J favours parallel spins.", "The Curie–Weiss temperature is much rougher than an ordering temperature, and can have the wrong sign where couplings compete.", "A coupling's neighbours are the number of such pairs that an atom of its first site has, on average.", "An element's sites are numbered as they come in the structure."], "caution": "Some of these results are doubtful; see the notes after them.", "values": {"curie_temperature_K": 57, "mean_field_temperature_K": 99, "curie_weiss_temperature_K": 99, "model_keeps_the_order": true, "magnon_bandwidth_meV": 197, "mean_spins_with_what_they_induce_μB": {"Sc1": 0.53, "Sc3": 0.21}, "chief_couplings": [{"pair": "Sc1–Sc3", "distance_Å": 3.23, "neighbours": 3, "J_meV": 2.4}, {"pair": "Sc1–Sc3", "distance_Å": 5.94, "neighbours": 2, "J_meV": 0.8}, {"pair": "Sc1–Sc1", "distance_Å": 3.31, "neighbours": 1, "J_meV": 12.0}, {"pair": "Sc1–Sc1", "distance_Å": 4.83, "neighbours": 2, "J_meV": 0.8}, {"pair": "Sc1–Sc1", "distance_Å": 5.43, "neighbours": 2, "J_meV": 0.7}, {"pair": "Sc1–Sc1", "distance_Å": 5.85, "neighbours": 2, "J_meV": 2.1}, {"pair": "Sc1–Sc1", "distance_Å": 6.35, "neighbours": 2, "J_meV": 0.8}, {"pair": "Sc1–Sc1", "distance_Å": 8.62, "neighbours": 1, "J_meV": 2.4}, {"pair": "Sc3–Sc3", "distance_Å": 3.51, "neighbours": 2, "J_meV": -0.19}]}, "structure": {"cell": {"a": 16.065, "b": 4.827, "c": 6.351, "beta": 110.57}, "sites": [["Sc", "4i", 0.0918, 0, 0.4382], ["Sc", "4i", 0.1619, 0, 0.965], ["Sc", "4i", 0.3047, 0, 0.7022], ["Sc", "4i", 0.477, 0, 0.217], ["Rh", "2a", 0, 0, 0], ["Zn", "4i", 0.3212, 0, 0.2979]], "relaxed_in": "r²SCAN", "starting_structure": "a calculated one from the Alexandria database"}, "ground_state": {"method": "r²SCAN", "program": "dft", "energy_above_hull_meV_per_atom": 39, "magnetic_order": "ferromagnetic", "kind_of_order_is_decided_in_this_method": false}, "notes_on_the_results": {"notes": ["No d or f shell in it has a moment of over 0.25 μB, so the model takes the atoms with the largest moments for its spins. Such moments needn't act as rigid spins, so its temperatures may be far off.", "In this calculation it is a metal. The moment on Sc4 (0.19 μB) counts as induced, and not as a spin. Induced moments are by Hirshfeld's partitioning.", "All of one atom's couplings add up to: Sc1 +31.9, Sc3 +9.38 meV. The model fades them out between 12 and 24 Å, and each sum is of the faded ones, though the chief couplings are given whole.", "In the model this order is stable against every small turn, so no spiral, canting or other order lies lower.", "Moments this small change their size as they turn, which the model leaves out, so the temperatures may be wrong by a factor of two or more.", "The magnons are from linear spin-wave theory without anisotropy, and the stiffness D of ħω = Dq² is 233 meV Å², the geometric mean of three principal values that run from 140 to 610. That is an exchange stiffness A of 0.60 pJ/m. But the long waves depend too much on distant couplings for that to be given as a value. The higher magnons would be broadened by the electrons' spin flips. The model holds these small moments at a fixed size, so its magnons may be far off.", "The response is on a k-mesh of 384 points, with a smearing of 0.1 eV.", "A metal's distant couplings converge slowly. In our test on 142 metals of up to 16 atoms, by the force theorem, a k-mesh 1.5 times as fine, with the couplings faded out by 36 Å, changed the mean-field temperature by a median 1%. It changed those stiffnesses and magnon speeds that we would give as values by a median 3%, and one in ten by over 14%, and it reversed the order's stability against small turns in 9 of the metals.", "The remaining notes are on the crystal's structure and ground state.", "The magnetic order is undecided, since the lowest states are too close to rank with confidence. DFT often gives a metal weak moments that the real one lacks, so this one's may not be real."]}, "run_times": {"this_property": ["r²SCAN single point (11 atoms, 72 k-points, spin-polarised, light settings): 19 s on 4 vCPUs (AMD EPYC).", "r²SCAN single point with exchange couplings (11 atoms, 384 k-points, spin-polarised): 26 min on 16 vCPUs (Intel Xeon).", "UppASD, classical Heisenberg Monte Carlo temperature scan with the model's ground state and spin waves (4 spins and 1,981 couplings per cell, supercells of some thousands of spins): 8.0 min on 2 vCPUs (AMD EPYC).", "Together these used 7.2 vCPU-hours."]}}